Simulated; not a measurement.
{"formula": "BaCaAsI", "space_group": "R3m", "property": "electric field gradients and quadrupole couplings", "method": {"name": "r²SCAN+rVV10", "program": "dft", "known_error": "In our tests on 74 crystals, 83 quadrupole couplings of various elements lay typically 10% from the measured ones, and within 25% four times in five, though small ones can be far off."}, "notes": ["The gradients are for atoms at rest. Vzz is the tensor's principal value of largest size. A coupling is the size of eQVzz/h, for the isotope's tabulated quadrupole moment Q (Stone, IAEA, INDC(NDS)-0833, 2021).", "Spin–orbit coupling is left out, which can move the gradients at and beside I. In our tests it moved some heavy elements' by next to nothing, and Bi's in Bi₂Se₃ by over half.", "The remaining notes are on the crystal's structure and ground state.", "The gap in r²SCAN+rVV10 is typically 20 to 30% too narrow, by our tests."], "values": {"sites": {"Ba": {"Vzz_1e21_V_per_m2": 0.95, "asymmetry": 0.0, "isotope": "137Ba", "quadrupole_coupling_size_MHz": 5.44, "highest_NQR_line_MHz": 2.72}, "Ca": {"Vzz_1e21_V_per_m2": 2.03, "asymmetry": 0.0, "isotope": "43Ca", "quadrupole_coupling_size_MHz": 2.0, "highest_NQR_line_MHz": 0.428}, "As": {"Vzz_1e21_V_per_m2": 2.63, "asymmetry": 0.0, "isotope": "75As", "quadrupole_coupling_size_MHz": 19.8, "highest_NQR_line_MHz": 9.9}, "I": {"Vzz_1e21_V_per_m2": 0.49, "asymmetry": 0.0, "Vzz_axis": "along c", "isotope": "127I", "quadrupole_coupling_size_MHz": 8.1, "highest_NQR_line_MHz": 2.43}}}, "structure": {"cell": {"a": 4.575, "c": 23.561}, "sites": [["Ba", "3a", 0, 0, 0], ["Ca", "3a", 0, 0, 0.4667], ["As", "3a", 0, 0, 0.7425], ["I", "3a", 0, 0, 0.2261]], "relaxed_in": "r²SCAN+rVV10", "starting_structure": "a calculated one from the Open Quantum Materials Database"}, "ground_state": {"method": "r²SCAN+rVV10", "program": "dft", "energy_above_hull_meV_per_atom": 25, "magnetic_order": "none"}, "notes_on_the_results": {"notes": ["By Löwdin's projections, I's p orbital along the axis of Vzz holds 1.77 electrons, and the two across it 1.81 each on average. These counts move charge from anions to cations, so they compare only between sites with like neighbours, and to about 0.03 electron. In our tests an imbalance of under 0.2 electron followed the gradient poorly."]}, "run_times": {"this_property": ["r²SCAN+rVV10 single point with electric field gradients (4 atoms, 256 k-points): 22 s on 4 vCPUs (Intel Xeon).", "r²SCAN+rVV10 single point (4 atoms, 256 k-points): 25 s on 4 vCPUs (Intel Xeon).", "Together these used 3.1 vCPU-minutes."]}}